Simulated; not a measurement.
{"formula": "Dy5Si3C", "space_group": "P6_3/mcm", "property": "Bader charges", "method": {"name": "r²SCAN, with Bader's analysis of the density", "program": "our DFT code", "known_error": "In our tests on ten compounds of lanthanides with 4f in the core, our DFT code's charge on the lanthanide was 0.03 to 0.08 e higher than VASP's, and no other element's differed by more."}, "notes": ["Sites are numbered by element in the order of the structure's list, and are given only where an element's atoms differ by 0.05 e or more.", "A Bader charge is not an oxidation state: in a salt it's usually smaller, and in an alloy it also counts how the atoms share the space.", "Our own script averages the atoms' charges, and gives any maximum of the density on a bond between two like atoms of a non-metal or metalloid to those atoms.", "Electrons between the atoms, as in an electride, count as an atom's unless the density has a maximum there.", "The remaining notes are on the crystal's structure and ground state.", "Dy is calculated as trivalent, with its 4f electrons held in the core, so their moment and levels are left out. Its PAW file is pslibrary's, regenerated with an added f projector that was set by agreement with VASP."], "structure": {"cell": {"a": 8.423, "c": 6.446}, "sites": [["Dy", "4d", "1/3", "2/3", 0], ["Dy", "6g", 0.2217, 0, 0.25], ["Si", "6g", 0.5891, 0, 0.25], ["C", "2b", 0, 0, 0]], "relaxed_in": "r²SCAN", "starting_structure": "a calculated one from the Materials Project"}, "values": {"mean_charges_e": {"Dy": 1.53, "Si": -1.89, "C": -2.0}, "charges_of_unlike_sites_e": {"Dy1": 1.44, "Dy2": 1.59}, "mean_basin_volumes_Å3": {"Dy": 17.4, "Si": 31.5, "C": 16.7}}, "ground_state": {"method": "r²SCAN", "program": "our DFT code", "energy_above_hull_meV_per_atom": 45, "magnetic_order_without_4f_moments": "none"}, "run_times": {"this_property": ["Our DFT code, r²SCAN single point with Bader charges (18 atoms, 288 k-points): 18 s on 16 vCPUs (AMD EPYC)."]}}